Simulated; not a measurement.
{"formula": "LaY3O6", "space_group": "Ia-3", "property": "core-level shift in X-ray photoemission", "of": {"line": "Y 3d", "reference": "yttrium, in space group 194"}, "method": {"name": "r²SCAN without spin–orbit coupling, with a core electron taken out of one atom in a supercell of 40 atoms, and the valence electrons relaxed (ΔSCF). Our own script subtracts the reference crystal's result", "program": "VASP 6.6.1, with our DFT code and pydefect 0.10.1 for a charged supercell's images", "known_error": "In our tests on 16 lines of oxides with a gap, 11 shifts were 0.4 to 1.5 eV above the measured ones, by 1.1 on average, and the others, which were Ti's and those of the narrow-gap Bi₂O₂Se, were up to 0.8 below them."}, "notes": ["The hole leaves the supercell charged. The screening part includes a correction of +0.63 eV for its periodic images, with the electrons' permittivity of 3.8 that our DFT code gives in r²SCAN.", "Counted from the valence band's top, as the known error's measurements of such crystals are too, a shift tells as much of that top as of the atom's charge. Counted from the Fermi level, as most spectra are, the line would lie higher by up to that top's real distance from the conduction band. The top is r²SCAN's, whose error differs between kinds of state, so a small shift between two crystals with unlike tops may be the functional's.", "A positive shift is a higher binding energy than the reference's. The initial-state part is from the level's depth in the ground state, and the screening part is positive where the hole is screened less well than in the reference. Satellites, vibrations and surfaces are left out.", "The level's depth is from the crystal's own cell, and the screening part from two runs of the supercell with the same settings, with the hole and without. There the hole's atom is a species of its own, and the others may have softer PAW files.", "The reference was calculated at its measured structure.", "The remaining notes are on the crystal's structure and ground state.", "The gap in r²SCAN is typically 20 to 30% too narrow, by our tests."], "values": {"binding_energy_from_the_valence_band_top_eV": 154.77, "binding_energy_shift_eV": -1.03, "initial_state_part_eV": -3.42, "screening_part_eV": 2.39, "counted_from": "the valence band's top", "reference_counted_from": "the Fermi level"}, "structure": {"cell": {"a": 10.801}, "sites": [["La", "8a", 0, 0, 0], ["Y", "24d", 0.2787, 0, 0.25], ["O", "48e", 0.1046, 0.1466, 0.6312]], "relaxed_in": "r²SCAN", "starting_structure": "an ordered model of a disordered alloy, made by putting other elements into a structure from the Materials Project or the Crystallography Open Database and relaxing it with the learned potential PET-OMat"}, "ground_state": {"method": "r²SCAN", "program": "our DFT code", "energy_above_hull_meV_per_atom": 26, "magnetic_order": "none"}, "run_times": {"this_property": ["Our DFT code, r²SCAN DFPT permittivity and Born charges with their ground state (40 atoms, 3×3×3 k-mesh, further k-points of its own for the field's response): 27 s on 16 vCPUs (AMD EPYC).", "pydefect, image-charge correction: 2 s on 4 vCPUs (AMD EPYC).", "Its runs, timed or not, include those on its reference."]}}